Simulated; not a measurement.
{"formula": "Ti5Ir6Cu", "space_group": "Immm", "property": "electric field gradients and quadrupole couplings", "method": {"name": "r²SCAN", "program": "dft", "known_error": "These runs use's own PAW data, which differ from the ground state's."}, "notes": ["The gradients are for atoms at rest. Vzz is the tensor's principal value of largest size. A coupling is the size of eQVzz/h, for the isotope's tabulated quadrupole moment Q (Stone, IAEA, INDC(NDS)-0833, 2021). A site's number counts its element's sites in the structure's order.", "Spin–orbit coupling is left out, which can move the gradients at and beside Ir. In our tests it moved some heavy elements' by next to nothing, and Bi's in Bi₂Se₃ by over half."], "caution": "Some of these results are doubtful; see the notes after them.", "values": {"sites": {"Ti1": {"Vzz_1e21_V_per_m2": -2.29, "asymmetry": 0.05, "isotope": "49Ti", "quadrupole_coupling_size_MHz": 13.7, "highest_NQR_line_MHz": 2.93}, "Ti2": {"Vzz_1e21_V_per_m2": 1.64, "asymmetry": 0.12, "isotope": "49Ti", "quadrupole_coupling_size_MHz": 9.78, "highest_NQR_line_MHz": 2.09}, "Ti3": {"Vzz_1e21_V_per_m2": -0.96, "asymmetry": 0.4, "isotope": "49Ti", "quadrupole_coupling_size_MHz": 5.75, "highest_NQR_line_MHz": 1.21}, "Ir1": {"Vzz_1e21_V_per_m2": 8.35, "asymmetry": 0.07, "Vzz_axis": "along b", "isotope": "191Ir", "quadrupole_coupling_size_MHz": 165, "highest_NQR_line_MHz": 82.4}, "Ir2": {"Vzz_1e21_V_per_m2": 12.3, "asymmetry": 0.07, "Vzz_axis": "at 39° to its shortest bond (to Ti)", "isotope": "191Ir", "quadrupole_coupling_size_MHz": 242, "highest_NQR_line_MHz": 121}, "Cu": {"Vzz_1e21_V_per_m2": 0.2, "asymmetry": 0.33, "isotope": "63Cu", "quadrupole_coupling_size_MHz": 1.05, "highest_NQR_line_MHz": 0.532}}}, "structure": {"cell": {"a": 4.135, "b": 6.846, "c": 12.363}, "sites": [["Ti", "2a", 0, 0, 0], ["Ti", "4i", 0, 0, 0.3521], ["Ti", "4j", 0.5, 0, 0.1769], ["Ir", "4h", 0, 0.2701, 0.5], ["Ir", "8l", 0, 0.2391, 0.1685], ["Cu", "2d", 0.5, 0, 0.5]], "relaxed_in": "r²SCAN", "starting_structure": "a calculated one from the Alexandria database"}, "ground_state": {"method": "r²SCAN", "program": "dft", "energy_above_hull_meV_per_atom": 19, "magnetic_order": "none"}, "notes_on_the_results": {"notes": ["By Löwdin's projections in the DFT code, Ir1's d orbitals hold 8.03 electrons, and dxy + dx²−y² − (dxz + dyz)/2 − dz² is −0.10, with z along the axis of Vzz; Ir2's d orbitals hold 8.01 electrons, and dxy + dx²−y² − (dxz + dyz)/2 − dz² is −0.08, with z along the axis of Vzz. These counts move charge from anions to cations, so they compare only between sites with like neighbours, and to about 0.03 electron. A positive imbalance makes Vzz more positive, but uneven p orbitals, which aren't counted, often outweigh it.", "The gradient at Ir1 and Ir2 is less sure than the known error says.", "At Ti1, Ti2, Ti3 and Cu, a coarser mesh of k-points may change the gradient by up to a quarter, or by 0.04 × 10²¹ V/m² where it is small."]}, "run_times": {"this_property": ["r²SCAN single point with electric field gradients (12 atoms, 1,080 k-points): 2.5 min on 4 vCPUs (Intel Xeon).", "r²SCAN single point with electric field gradients on a coarser k-mesh as a check (12 atoms, 480 k-points): 55 s on 4 vCPUs (Intel Xeon).", "r²SCAN single point (12 atoms, 480 k-points): 96 s on 4 vCPUs (Intel Xeon).", "Together these used 20 vCPU-minutes."]}}